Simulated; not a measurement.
{"formula": "Ag6AuBi", "space_group": "P4/mmm", "property": "optical response and colour of a metal", "method": {"name": "r²SCAN", "program": "dft", "known_error": "In our tests on 21 metals, its reflectance near 633 nm missed the measured one by 4 percentage points in the median, but by 19 to 28 in copper, TiN and AuAl₂, and in an earlier test by 38 in VN."}, "notes": ["The spectrum is that of independent particles, without local fields or spin–orbit coupling. The free electrons' damping isn't calculated, but taken as 0.1 eV. The transitions between bands are smeared by 0.1 eV, and their lifetimes, which would smooth peaks and dips, are left out.", "A reflectance is a flat surface's at normal incidence, and the colour is that of its mirror reflection in daylight. They and ε are means over polarisations. The film is free-standing and has that mean ε, and the sunlight is AM1.5G. The sphere is far smaller than the wavelength, and a value for a range is a mean over photon energy.", "r²SCAN puts the filled d bands of Ag too high, so any transitions from them begin too low, in a true metal by some tenths of an eV.", "The lowest plasmon is taken as the first energy at which ε₁ rises through zero with an ε₂ under 2, or under 5 if that zero is sharp."], "values": {"unscreened_plasma_energy_of_free_electrons_eV": 6.45, "least_unscreened_plasma_energy_over_polarisations_eV": 6.27, "polarisation_of_plasmon_and_onset": "none, as they are those of the mean ε", "lowest_plasmon_eV": null, "interband_onset_eV": null, "reflectance_percent": {"450 nm": 60, "550 nm": 70, "633 nm": 76, "650 nm": 77}, "permittivity_at_633_nm": {"ε1": -15, "ε2": 11}, "interband_ε2": {"0.5 eV": 81, "0.75 eV": 64, "1 eV": 41, "1.25 eV": 23, "1.5 eV": 19, "2 eV": 11, "3 eV": 7.4, "5 eV": 4.0}, "plasmonic_quality_−ε1/ε2_at_633_nm": 1.3, "colour_CIELAB": {"L*": 87, "a*": 3, "b*": 8, "C*": 9}, "sunlight_absorbed_by_an_opaque_piece_percent": 24, "daylight_through_a_10_nm_film_percent": 35, "width_of_hyperbolic_range_eV": 0.0, "absorption_of_a_small_sphere_in_water_um2_per_um3": {"400 to 700 nm": 22, "700 to 1350 nm": 2.7}, "mean_interband_ε2_from_800_to_2500_nm": 43}, "structure": {"cell": {"a": 4.257, "c": 8.336}, "sites": [["Ag", "1a", 0, 0, 0], ["Ag", "1b", 0, 0, 0.5], ["Ag", "4i", 0, 0.5, 0.2331], ["Au", "1c", 0.5, 0.5, 0], ["Bi", "1d", 0.5, 0.5, 0.5]], "relaxed_in": "r²SCAN", "starting_structure": "a calculated one from the Alexandria database"}, "ground_state": {"method": "r²SCAN", "program": "dft", "energy_above_hull_meV_per_atom": 62, "magnetic_order": "none"}, "notes_on_the_results": {"notes": ["The free electrons' plasma energy is 6.45 eV (6.5 across c and 6.3 along c). The mean ε₁ first rises through zero at 7.67 eV, but with an ε₂ of 2.3 that is too damped to count as a plasmon. With such a loss a zero counts only if its width is under a fifth of its energy, and this one's width is more than that energy. The mean ε has no plasmon up to 22 eV.", "The mean ε₂ of the transitions between bands is already over 1 at 0.3 eV, the lowest energy that is looked at, so no onset is given.", "At 633 nm, depending on the polarisation, it reflects 75% across c and 79% along c, a contrast of 4 points.", "The absorption of a small sphere of it in water has no strong, clear peak between 0.5 and 5 eV, but rises to 93 μm² per μm³ by 5 eV. The sphere's plasmon needs ε₁ near −3.5 and a small ε₂.", "From 7.53 eV to 7.70 eV, ε₁ is negative for one polarisation and positive for another. But to count as hyperbolic it has to be larger in size than ε₂ in both, and no such range is 0.05 eV wide. Within that stretch it comes nearest at 7.64 eV, where ε is −0.05 + 2.3i across c and 0.04 + 2.3i along c."]}, "run_times": {"this_property": ["r²SCAN single point with independent-particle optics (8 atoms, 384 k-points, 192-point k-mesh for the optics, 122 bands, k·p interpolation between the k-points): 55 s on 4 vCPUs (AMD EPYC)."]}}